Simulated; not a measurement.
{"formula": "CsCdH", "space_group": "Cmcm", "property": "plasma frequency and Fermi velocity", "method": {"name": "r²SCAN+rVV10", "program": "The DFT code and BoltzTraP2 26.3.1", "known_error": "In our tests on 28 metals, its plasma frequencies missed the measured ones by 13% in the median and were mostly too high, most of all in the magnets Fe and FeSn, at 1.7 and 2.6 times the measured."}, "notes": ["BoltzTraP2 interpolated the bands from 545 irreducible k-points. The sums over the Fermi surface are at 300 K, without spin–orbit coupling. The plasma frequency is Drude's, unscreened. All electrons are taken to have one mean free path λ, which isn't calculated. Correlations that make electrons heavier are left out."], "structure": {"cell": {"a": 4.049, "b": 16.896, "c": 5.031}, "sites": [["Cs", "4c", 0, 0.1583, 0.25], ["Cd", "4c", 0, 0.4637, 0.25], ["H", "4c", 0, 0.3487, 0.25]], "relaxed_in": "r²SCAN+rVV10", "starting_structure": "a calculated one from the Alexandria database"}, "values": {"plasma_frequency_eV": 3.41, "rms_fermi_velocity_1e5_m_per_s": 8.55, "resistivity_times_mean_free_path_1e-16_ohm_m2": 36.9, "lowest_plasma_frequency_eV": 0.6, "highest_plasma_frequency_eV": 4.85, "resistivity_times_mean_free_path_along_best_axis_1e-16_ohm_m2": 18.8, "resistivity_times_mean_free_path_along_worst_axis_1e-16_ohm_m2": null}, "ground_state": {"method": "r²SCAN+rVV10", "program": "dft", "energy_above_hull_meV_per_atom": 77, "magnetic_order": "none"}, "notes_on_the_results": {"notes": ["The plasma frequency is 4.85 eV along c, 3.33 along a and 0.60 along b, with a root mean square of 3.41. On their own k-mesh, these sums have 0.17 states per eV and atom at the Fermi level.", "The resistivity times λ is 18.8 × 10⁻¹⁶ Ω m² along c, 37.0 along a and 1100 along b, with a harmonic mean of 36.9. A product of over 999 isn't given as a value, since it is only rough, and the k-mesh's noise can make it far too low."]}, "run_times": {"this_property": ["r²SCAN+rVV10 single point with band energies, 5 runs (6 atoms, 280 k-points): from 6 s (bands at 320 k-points) to 10 s (bands at 545 k-points) on 16 vCPUs, summing to 44 s.", "BoltzTraP2, band interpolation and Boltzmann transport, 3 runs (6 atoms, 3 bands): from 3 s (96 irreducible k-points) to 5 s (545 irreducible k-points) on 4 vCPUs (AMD EPYC), summing to 11 s.", "Together these used 12 vCPU-minutes."]}}